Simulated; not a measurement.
{"formula": "SrLaGaS4", "space_group": "P2_1/m", "property": "refractive index and optical absorption", "method": {"name": "r²SCAN+rVV10 by independent particles, moved to HSE06's gap, without excitons, local fields, phonons or spin–orbit coupling", "program": "dft", "known_error": "In our tests on 54 crystals with direct gaps over 1.2 eV, it missed the refractive index measured below the gap by 3% on average, while Abbe numbers were about a quarter too high, and absorption near the edge was often only half the measured."}, "notes": ["r²SCAN+rVV10 misplaces the f levels of La, so the transitions from or to them are unreliable.", "The onsets share the error of HSE06's gap. In our tests on 150 semiconductors to which it gave 1 to 4 eV, HSE06 missed the measured gap by 0.3 eV on average, and was up to about 1 eV too narrow in ionic ones.", "Coordinates of k are in the reciprocal axes of the conventional cell.", "The remaining notes are on the crystal's structure and ground state.", "The gap in r²SCAN+rVV10 is typically 20 to 30% too narrow, by our tests."], "values": {"refractive_index_at_long_wavelengths": 2.34, "electronic_permittivity": 5.48, "refractive_index_at_589_nm": 2.45, "refractive_index_at_589_nm_by_polarisation": {"along b": 2.43, "at 43° from c": 2.45, "at 26° from a": 2.48}, "birefringence_at_long_wavelengths": 0.056, "birefringence_at_589_nm": 0.049, "abbe_number": null, "onset_of_direct_absorption_at_1_per_μm_eV": 3.5, "onset_above_band_gap_eV": 1.09, "onset_of_direct_absorption_at_10_per_μm_eV": 3.97, "direct_absorption_at_589_nm_per_μm": 0, "efficiency_of_an_ideal_solar_cell_0.5_μm_thick_by_direct_absorption_percent": 1.4}, "structure": {"cell": {"a": 6.627, "b": 6.608, "c": 8.152, "beta": 107.62}, "sites": [["Sr", "2e", 0.241, 0.25, 0.4357], ["La", "2e", 0.273, 0.25, 0.9439], ["Ga", "2e", 0.7305, 0.25, 0.8065], ["S", "2e", 0.9218, 0.25, 0.0881], ["S", "2e", 0.9278, 0.25, 0.6268], ["S", "4f", 0.5031, 0.008, 0.2466]], "relaxed_in": "r²SCAN+rVV10", "starting_structure": "a calculated one from the Alexandria database"}, "ground_state": {"method": "r²SCAN+rVV10", "program": "dft", "energy_above_hull_meV_per_atom": 44, "magnetic_order": "none"}, "notes_on_the_results": {"notes": ["Every transition is moved up by 0.51 eV, which makes the least direct gap 2.71 eV, as in HSE06. The band gap in HSE06 is 2.41 eV, and without phonons nothing is absorbed between the two.", "The transition across r²SCAN+rVV10's least direct gap, at a point near k = (0.42, 0, 0.01), is weak: its Kane energy 2|p|²/m is 0.02 eV, as a mean over polarisations. The first transition at that point whose mean Kane energy is 1 eV or more lies 1.12 eV higher.", "Direct absorption that is under 1 per μm, but can still matter in a thick piece, begins at the least direct gap of 2.71 eV.", "Some polarisation reaches 1 per μm at 3.33 eV, and at 3.70 eV all of them do, a spread of 0.36 eV. The first polarisation lies along b and the last at 32° from a, 90° apart.", "Up to 10 eV, the mean ε₂, smoothed, has a peak of 10 at 7.2 eV.", "The mean index rises by 0.0904 from 656 to 486 nm, for an Abbe number of 16.1, which doesn't count, since the crystal absorbs at or near those wavelengths.", "Sunlight (AM1.5G) offers 7.4 mA/cm² above the band gap of 2.41 eV, of which a film 500 nm thick on a mirror, with no reflection at its front, absorbs 0.7 by direct transitions. With only the radiative loss of a perfect absorber with that gap, a film's efficiency would be 1.4%."]}, "run_times": {"this_property": ["HSE06 single point with band energies (14 atoms, 30 k-points, bands at 4 k-points): 34 s on 16 vCPUs (AMD EPYC).", "r²SCAN+rVV10 single point with independent-particle optics, 2 runs (14 atoms, 60 k-points): 36 s (1 k-point for the optics, 59 empty bands) and 10 min (97 empty bands) on 4 vCPUs (AMD EPYC).", "Together these used 52 vCPU-minutes."]}}